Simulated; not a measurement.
{"formula": "ZnInSbF6", "space_group": "P3", "property": "refractive index and optical absorption", "method": {"name": "r²SCAN+rVV10 by independent particles, moved to HSE06's gap, without excitons, local fields, phonons or spin–orbit coupling", "program": "dft", "known_error": "In our tests on 54 crystals with direct gaps over 1.2 eV, it missed the refractive index measured below the gap by 3% on average, while Abbe numbers were about a quarter too high, and absorption near the edge was often only half the measured."}, "notes": ["Local fields would lower the index and the absorption most for light polarised perpendicular to its layers. In our tests on four layered semiconductors, that index less the one within the layers was 0.2 to 0.6 too high, so a large birefringence may be half the real one, and a small one many times too small or of the wrong sign. If p, d or f levels of Sb form a band edge, spin–orbit coupling mixes them, which can shrink the spread between polarisations.", "The onsets share the error of HSE06's gap. In our tests on 31 oxides and halides of Zn, Cd, Ga, In, Ge, Sn or Sb, HSE06's gap was nearly always narrower than the measured one, by 0.55 eV on average.", "Coordinates of k are in the reciprocal axes of the conventional cell.", "The remaining notes are on the crystal's structure and ground state.", "The gap of a halide in r²SCAN+rVV10 is typically 25 to 35% too narrow, by our tests.", "With spin–orbit coupling a gap in r²SCAN+rVV10 is usually too narrow, so it needn't be nearer the real one than the gap without."], "caution": "Some of these results are doubtful; see the notes after them.", "values": {"refractive_index_at_long_wavelengths": 1.79, "electronic_permittivity": 3.19, "refractive_index_at_589_nm": 1.84, "refractive_index_at_589_nm_by_polarisation": {"across c": 1.87, "along c": 1.79}, "birefringence_at_long_wavelengths": 0.066, "birefringence_at_589_nm": 0.078, "abbe_number": 17, "onset_of_direct_absorption_at_1_per_μm_eV": 3.74, "onset_above_band_gap_eV": 0.17, "onset_of_direct_absorption_at_10_per_μm_eV": 4.06, "direct_absorption_at_589_nm_per_μm": 0, "efficiency_of_an_ideal_solar_cell_0.5_μm_thick_by_direct_absorption_percent": 0.4}, "structure": {"cell": {"a": 5.741, "c": 5.088}, "sites": [["Zn", "1a", 0, 0, 0], ["In", "1b", "1/3", "2/3", 0.5223], ["Sb", "1c", "2/3", "1/3", 0.0542], ["F", "3d", 0.0691, 0.3302, 0.19], ["F", "3d", 0.3623, 0.2348, 0.794]], "relaxed_in": "r²SCAN+rVV10", "starting_structure": "a calculated one from the Alexandria database"}, "ground_state": {"method": "r²SCAN+rVV10", "program": "dft", "energy_above_hull_meV_per_atom": 199, "magnetic_order": "none"}, "notes_on_the_results": {"notes": ["Every transition is moved up by 0.69 eV, which makes the least direct gap 3.74 eV, as in HSE06. The band gap in HSE06 is 3.57 eV, and without phonons nothing is absorbed between the two.", "The transition across r²SCAN+rVV10's least direct gap, at a point near k = (0.67, −0.33, 0.04), is allowed: its Kane energy 2|p|²/m is 1.13 eV, as a mean over polarisations (1.7 across c and 0.00 along c).", "Some polarisation reaches 1 per μm at 3.74 eV, and at 4.01 eV all of them do, a spread of 0.27 eV. By axis, it is first reached at 3.74 eV across c and 4.01 eV along c.", "Up to 11 eV, the mean ε₂, smoothed by 0.1 eV, has peaks of 2.4 at 4.9 eV, 4.1 at 6.3 eV, 4.0 at 6.8 eV and 1.9 at 9.3 eV.", "Spin–orbit coupling, which is left out, narrows the least direct gap by 0.12 eV, and may move the onsets by as much."]}, "run_times": {"this_property": ["HSE06 single point with band energies (9 atoms, 80 k-points, bands at 5 k-points): 27 s on 16 vCPUs (AMD EPYC).", "r²SCAN+rVV10 single point with independent-particle optics (9 atoms, 150 k-points, 72 bands, k·p interpolation between the k-points): 27 s on 4 vCPUs (AMD EPYC).", "r²SCAN+rVV10 single point with independent-particle optics (9 atoms, 150 k-points, 1 k-point for the optics, 16 empty bands): 22 s on 4 vCPUs (AMD EPYC).", "Together these used 10 vCPU-minutes."]}}